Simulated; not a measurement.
{"material": "amorphous Zn₆₅In₃₀Ga₅ oxide", "family": "amorphous oxide semiconductors", "design": {"base": "Zn", "second": "Ga", "second_percent": 5, "third": "In", "third_percent": 30, "fourth": null, "fourth_percent": 0}, "nominal_atomic_percent": {"Ga": 2.3, "In": 13.79, "O": 54.02, "Zn": 29.89}, "method": "The learned potential PET-MAD-S 1.6 cooled 6 melts of about 99 atoms (starting temperature 2900 to 3200 K) at 63 to 71 K/ps, with its pressure corrected to DFT's, to 45% of their starting temperature, and then to 300 K in a few ps. r²SCAN+rVV10 then relaxed each glass's atoms and volume at 0 K. Springs kept the hot anions from pairing. So fast a quench leaves more disorder than a real glass has, and the composition may really crystallise or unmix. VASP then calculated the cells in r²SCAN+rVV10 at one k-point, without spin. A cell counts as relaxed if no force is over 0.15 eV/Å. A learned potential proposes how the ions follow a strain or a field, and directions in which it slides are pinned. That can leave one cell's modulus a fifth too high. The moduli are Voigt's averages, an upper bound. Neighbours are counted within 1.32 times the cation's usual distance to its three nearest anions, and their means are over the cations. The mean bond length averages each kind of bond's median. The formation energy is from the elements' crystals and molecules, whose runs had their own cutoff and k-meshes, with no correction. The electrons' responses are plain r²SCAN's. ε∞ is from our DFT code, by perturbation theory on a 3×3×3 mesh, with the cells as VASP had relaxed them. The ions' part of κ is VASP's, with Born charges from a finite field at one k-point. The spectrum is VASP's, of independent electrons on a 3×3×3 mesh, with the empty bands raised by HSE06's shift. Tauc's line is fitted where α is 30,000 to 200,000 per cm, and no gap is given where it ends well below the cells' lowest transitions. The index is at 633 nm, from our DFT code's ε∞, with that spectrum's dispersion.", "check_against_measurements": {"summary": "Against measurements on dense films and bulk glasses of oxides and oxynitrides, this method's mean error, and its root-mean-square error in a change, were: density 1% low and 5% (45 cases); Young's modulus 18% low and 21% (29 cases); index 1% high and 3% (34 cases); dielectric constant κ 3% low and 37% (76 cases); Tauc gap 13% low and 23% (31 cases, and 1 with no value). Over amorphous materials of all sorts, they were 1% high and 2% for 50 bond lengths, and 1% high and 13% for 53 coordination numbers. No formation energy or thermal conductivity was compared. Those cases had ε∞ from VASP's finite field at one k-point, so the index and κ with our DFT code's ε∞ haven't been compared with measurements.", "properties": {"density": {"bar": "met", "least_change_taken_as_resolved": "12%"}, "Young's modulus": {"bar": "missed, with an error in a change of 21% (23% among films), against a bar of 11% and 64% for predicting no change", "least_change_taken_as_resolved": "26%"}, "refractive index": {"bar": "missed, with an error in a change of 4.1% among films, against a bar of 3.5% and 19% for predicting no change", "least_change_taken_as_resolved": "7%"}, "dielectric constant κ": {"bar": "missed, with an error in a change of 37% (45% among films), against a bar of 15% and 90% for predicting no change", "least_change_taken_as_resolved": "57%"}, "mean bond length": {"bar": "missed, with an error in a change of 2.7% among films, against a bar of 2% and 22% for predicting no change", "least_change_taken_as_resolved": "4%"}, "mean coordination number": {"bar": "missed, with an error in a change of 13% (15% among films), against a bar of 10% and 69% for predicting no change", "least_change_taken_as_resolved": "17%"}}}, "density_g_per_cm3": {"mean": 6.044, "standard_error": 0.025, "cells": 6}, "youngs_modulus_gpa": {"mean": 95.408, "standard_error": 2.215, "cells": 6}, "refractive_index": {"mean": 2.176, "standard_error": 0.007, "cells": 4}, "static_dielectric_constant": {"mean": 13.506, "standard_error": 0.427, "cells": 4}, "mean_coordination": {"mean": 4.569, "standard_error": 0.032, "cells": 6}, "mean_bond_length_angstrom": {"mean": 2.04, "standard_error": 0.003, "cells": 6}, "formation_energy_ev_per_atom": {"mean": -1.649, "standard_error": 0.007, "cells": 6}, "reuss_lower_bound_on_youngs_modulus_gpa": 89.314, "neighbours": {"Ga": {"O": {"number": 4.286, "median_distance_angstrom": 1.872}}, "In": {"O": {"number": 5.439, "median_distance_angstrom": 2.154}}, "O": {"Ga": {"number": 0.186, "median_distance_angstrom": 1.872}, "In": {"number": 1.385, "median_distance_angstrom": 2.154}, "Zn": {"number": 2.317, "median_distance_angstrom": 1.986}}, "Zn": {"O": {"number": 4.191, "median_distance_angstrom": 1.986}}}, "notes_on_the_results": {"remarks": ["HSE06's highest filled and lowest empty levels at Γ, which may be a defect's, lie 2.16, 2.37, 2.32, 2.30 eV apart in the cells. It puts the six levels on each side of the gap 1.21 eV further apart, on average, than r²SCAN does.", "No Tauc gap is given, since the fitted line ends below the cells' lowest transitions.", "The cells' own indices are 2.190, 2.156, 2.175, 2.184, and those cells' mean density is 6.058 g/cm³."]}, "run_times": ["melt and quench on the learned potential PET-MAD-S 1.6, 6 runs (98 to 100 atoms): 4,355 to 5,673 s each on 4 vCPUs (Intel Xeon).", "r²SCAN response to a field in our DFT code, 4 runs (98 to 100 atoms): 26 to 36 s each on one H100."]}